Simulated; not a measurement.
{"formula": "AmBr3", "space_group": "Cmcm", "property": "band gap", "method": {"name": "HSE06, without phonons or spin–orbit coupling", "program": "our DFT code", "known_error": "We have no test on such magnets, and in our tests on four magnetic dioxides of actinides HSE06 missed the measured gap by 0.3 eV on average."}, "notes": ["With americium this gap may depend on the code: in our one test, of its diiodide, VASP's was 0.4 eV narrower than our DFT code's.", "HSE06's band edges were sought on its k-mesh, at points where the ground state's bands lie at or near their edges, and where its own levels pointed to a narrower gap. So a place that symmetry doesn't fix is usually taken from those bands, and is only rough.", "HSE06 with spin–orbit coupling isn't set up here for magnets.", "Spin–orbit coupling, which is left out, splits a partly filled f shell, and may change this gap markedly.", "Coordinates of k are in the reciprocal axes of the conventional cell.", "The remaining notes are on the crystal's structure and ground state.", "Nearly all the compounds of Am from which the hull is built are copies of like elements' compounds, so a missing competing phase is likelier than usual.", "A partly filled 5f shell has several states in r²SCAN, and a calculation can end in one that is up to 0.1 eV per atom above the lowest, with another gap and another ranking of the magnetic orders. In our tests against measurement, r²SCAN bound trivalent americium too weakly, by about 0.8 eV for each Am atom, and tetravalent by 0.4. So it can make americium divalent where it really isn't.", "The ground state's moments on americium are the spins alone, without the orbital moments that spin–orbit coupling brings. In trivalent americium, the usual kind, the orbital moment cancels the spin, so americium may really have no moment.", "r²SCAN+rVV10 can give a metal moments that are too large, or that the real one lacks, and can choose the wrong order."], "caution": "The crystal's structure or ground state is in some doubt; see the notes after the results.", "values": {"band_gap_eV": 1.75, "gap_type": "direct", "valence_top_at": "near k = (0, 0.67, 0)", "conduction_bottom_at": "near k = (0, 0.67, 0)", "least_direct_gap_eV": 1.75, "band_gap_with_spin_orbit_eV": null}, "structure": {"cell": {"a": 4.038, "b": 12.757, "c": 9.159}, "sites": [["Am", "4c", 0, 0.2426, 0.25], ["Br", "4c", 0, 0.5811, 0.25], ["Br", "8f", 0, 0.1445, 0.5662]], "relaxed_in": "r²SCAN+rVV10", "starting_structure": "a guess, made by putting other elements into another crystal's structure, with its cell estimated from like compounds, by learned potentials and a fit to DFT's volumes"}, "ground_state": {"method": "r²SCAN+rVV10", "program": "our DFT code", "energy_above_hull_meV_per_atom": 0, "band_gap_eV": 0.0, "band_gap_with_spin_orbit_eV": 0.0, "magnetic_order": "ferromagnetic", "kind_of_order_is_decided_in_this_method": false}, "notes_on_the_results": {"notes": ["Both edges belong to the majority spin.", "The conduction bands are as low at the zone-boundary point k = (0, 1, 0), to within 0.01 eV.", "The structure was relaxed as a metal's, since r²SCAN+rVV10 leaves it no gap.", "The remaining notes are on the crystal's structure and ground state.", "The crystal's relaxation began in space group C2/m with 8 atoms in the primitive cell, and ended within 0.03 Å of the higher symmetry of space group Cmcm.", "The magnetic order is undecided, since the lowest states are too close to rank with confidence.", "r²SCAN puts the filled 5f levels of americium too high and the empty ones too low, which can close a gap, and then makes its magnetic order unreliable. Such salts are usually insulators, so the real crystal may well have a gap.", "Spin–orbit coupling takes the ground state's density of states at the Fermi level from 0.11 to 0.52 per eV per atom. So large a change may come from a sharp peak, and is then unreliable."]}, "run_times": {"this_property": ["Our DFT code, HSE06 single point with band energies, 2 runs (8 atoms, 81 k-points, bands at 8 k-points, spin-polarised): 7.5 to 8.5 min each on 16 vCPUs (Intel Xeon).", "Our DFT code, PBEsol+U single point, 3 runs (8 atoms, 12 k-points, spin-polarised): 8 to 28 s each on 4 vCPUs (Intel Xeon), summing to 49 s.", "Our DFT code, PBEsol+U search for the lowest filling of the orbitals (8 atoms, 12 k-points, spin-polarised, light settings): 63 s on 4 vCPUs (Intel Xeon).", "Together these used 4.4 vCPU-hours."]}}